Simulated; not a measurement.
{"material": "amorphous In₂Si₂O₇ on GaSb", "family": "amorphous insulators on silicon, germanium and other cubic channels", "design": {"channel": "GaSb", "host": "Si", "guest": "In", "share": 0.5, "nitrogen": 0}, "what": "one periodic stack of amorphous In₂Si₂O₇ and GaSb(001), with two interfaces", "formula": "Ga48In32O124Sb40Si32", "method": "A stack is periodic, with two abrupt interfaces on GaSb(001), and has no native oxide, interlayer, hydrogen or fixed charge. Both of the channel's faces end in Ga. The insulator has just enough extra anions to take the electrons of the faces' cut bonds. The insulator was melted and quenched between the faces by the learned potential PET-MAD, with every mass set to 25 u, under restraints that keep the channel whole, its back bonds free of anions, the anions apart and the film unpolarised. Then r²SCAN relaxed it for up to about eight steps at one k-point, with the channel's inner planes held, and lined up the two sides by the potentials at their atoms. The insulator's edges are medians over 6 cells of the glass alone, which PET-MAD quenched and r²SCAN relaxed. They are from PBE0 with 1/ε∞ of exact exchange, in one snapshot of PET-MAD's zero-point and 300 K vibrations. The channel's edges are HSE06's at r²SCAN's lattice, with the valence edge raised as spin–orbit coupling raises r²SCAN's. The code is our DFT code, but for the channel's lattice and spin–orbit shift and the glass's ε∞, which are VASP's.", "check_against_measurements": {"summary": "This method failed its check, against internal photoemission from one group on 12 channels and photoemission from seven groups on silicon. Between channels, a change in the insulator's conduction edge over the channel's valence edge was 0.68 eV off (root mean square), where 0.5 was allowed and predicting no change gives 0.70. A change of insulator was 0.69 eV off for electrons, against 0.64, and 0.87 for holes, against 0.92. Without silica, both were about twice as far off as predicting no change. Against internal photoemission, the conduction edges of insulators other than silica lay 0.5 eV too low on silicon, on average, and 0.5 eV too high on germanium. Barriers for holes were 0.7 eV too high on average, and Al₂O₃'s and HfO₂'s on silicon 0.9 to 2.3 eV too high. Nine of the alloy channels weren't compared, SiGe among them. The channel's gap, which the barrier for electrons subtracts, is unchecked, as are the density, the permittivity and the bonds.", "properties": {}}, "caveats": ["The potential feels no long-range field, and it sets where the ions near the interface end up, and so the interface's dipole. Melting eight pairs again in r²SCAN moved their mean barriers by up to 0.7 eV, and the standard errors leave that out.", "A stack has a gap if r²SCAN gives it over 0.3 eV at its one k-point. The others are averaged in, and the mean is unsound if they are the majority.", "By our own rule, a cell is partly crystallised if its cations' strongest Bragg peak is over half a perfect crystal's. Glassy ones have 0.15 to 0.4 of it, and some lie between.", "The hybrid's gaps of these glasses can miss those of real films by about 2 eV either way. Silica's is 9.9 eV against a measured 8.9 (Afanas'ev and Stesmans, 2000)."], "this_stack": {"electron_barrier_ev": null, "hole_barrier_ev": null, "r2scan_gap_at_one_k_point_ev": 0.164}, "mean_of_all_stacks": {"electron_barrier_ev": null, "hole_barrier_ev": null, "percent_with_a_gap": 0.0}, "partly_crystallised": false, "strongest_bragg_peak_of_the_cations": 0.202, "mean_atom_of_the_channel_faces": {"bonds_to_insulator_anions": 2.062, "bonds_to_insulator_cations": 0.0, "bonds_along_the_face": 0.0, "share_with_under_four_bonds": 0.0}, "largest_force_left_ev_angstrom": 0.084, "quench_ps": 14.4, "structure_from_learned_potential": {"lattice_angstrom": [[12.272, 0.0, 0.0], [0.0, 12.272, 0.0], [0.0, 0.0, 34.591]], "sites_fractional": [["Ga", 0.0145, 0.0114, 0.451], ["Ga", 0.2216, 0.2156, 0.4551], ["Ga", 0.9866, 0.483, 0.4469], ["Ga", 0.238, 0.764, 0.4438], ["Ga", 0.5247, 0.0097, 0.4329], ["Ga", 0.7771, 0.2788, 0.4367], ["Ga", 0.5363, 0.5277, 0.4437], ["Ga", 0.7197, 0.7325, 0.4446], ["Sb", 0.1282, 0.3673, 0.4029], ["Sb", 0.3673, 0.1254, 0.4], ["Sb", 0.1125, 0.8782, 0.3985], ["Sb", 0.3721, 0.6259, 0.4038], ["Sb", 0.6234, 0.3782, 0.3967], ["Sb", 0.8839, 0.1235, 0.4008], ["Sb", 0.6295, 0.8649, 0.3929], ["Sb", 0.8739, 0.6252, 0.4024], ["Ga", 0.0042, 0.2525, 0.3557], ["Ga", 0.2478, 0.9988, 0.3556], ["Ga", 0.9936, 0.7463, 0.3558], ["Ga", 0.2489, 0.4979, 0.3579], ["Ga", 0.4943, 0.2469, 0.3555], ["Ga", 0.7544, 0.0013, 0.355], ["Ga", 0.4928, 0.7436, 0.3547], ["Ga", 0.7537, 0.5039, 0.3554], ["Sb", 0.125, 0.125, 0.3104], ["Sb", 0.375, 0.375, 0.3104], ["Sb", 0.125, 0.625, 0.3104], ["Sb", 0.375, 0.875, 0.3104], ["Sb", 0.625, 0.125, 0.3104], ["Sb", 0.875, 0.375, 0.3104], ["Sb", 0.625, 0.625, 0.3104], ["Sb", 0.875, 0.875, 0.3104], ["Ga", 0.0, 0.0, 0.2661], ["Ga", 0.25, 0.25, 0.2661], ["Ga", 0.0, 0.5, 0.2661], ["Ga", 0.25, 0.75, 0.2661], ["Ga", 0.5, 0.0, 0.2661], ["Ga", 0.75, 0.25, 0.2661], ["Ga", 0.5, 0.5, 0.2661], ["Ga", 0.75, 0.75, 0.2661], ["Sb", 0.125, 0.375, 0.2217], ["Sb", 0.375, 0.125, 0.2217], ["Sb", 0.125, 0.875, 0.2217], ["Sb", 0.375, 0.625, 0.2217], ["Sb", 0.625, 0.375, 0.2217], ["Sb", 0.875, 0.125, 0.2217], ["Sb", 0.625, 0.875, 0.2217], ["Sb", 0.875, 0.625, 0.2217], ["Ga", 0.0, 0.25, 0.1774], ["Ga", 0.25, 0.0, 0.1774], ["Ga", 0.0, 0.75, 0.1774], ["Ga", 0.25, 0.5, 0.1774], ["Ga", 0.5, 0.25, 0.1774], ["Ga", 0.75, 0.0, 0.1774], ["Ga", 0.5, 0.75, 0.1774], ["Ga", 0.75, 0.5, 0.1774], ["Sb", 0.125, 0.125, 0.133], ["Sb", 0.375, 0.375, 0.133], ["Sb", 0.125, 0.625, 0.133], ["Sb", 0.375, 0.875, 0.133], ["Sb", 0.625, 0.125, 0.133], ["Sb", 0.875, 0.375, 0.133], ["Sb", 0.625, 0.625, 0.133], ["Sb", 0.875, 0.875, 0.133], ["Ga", 0.0014, 0.0004, 0.0878], ["Ga", 0.2479, 0.2536, 0.0852], ["Ga", 0.0084, 0.4976, 0.0866], ["Ga", 0.2456, 0.7504, 0.0876], ["Ga", 0.5005, 0.002, 0.0896], ["Ga", 0.7452, 0.254, 0.0902], ["Ga", 0.493, 0.5056, 0.0859], ["Ga", 0.7483, 0.7506, 0.0891], ["Sb", 0.1313, 0.3811, 0.036], ["Sb", 0.3818, 0.1261, 0.0447], ["Sb", 0.1317, 0.8825, 0.0433], ["Sb", 0.3607, 0.626, 0.0409], ["Sb", 0.6274, 0.3797, 0.045], ["Sb", 0.8736, 0.1332, 0.0485], ["Sb", 0.622, 0.8759, 0.0469], ["Sb", 0.8818, 0.6312, 0.0472], ["Ga", 0.9754, 0.2652, 0.9994], ["Ga", 0.2892, 0.9778, 0.9987], ["Ga", 0.0057, 0.754, 0.0012], ["Ga", 0.2708, 0.4958, 0.983], ["Ga", 0.5304, 0.2285, 0.002], ["Ga", 0.7337, 0.0202, 0.0072], ["Ga", 0.4734, 0.7759, 0.003], ["Ga", 0.7844, 0.4801, 0.0059], ["O", 0.9769, 0.0773, 0.6024], ["O", 0.8443, 0.8703, 0.5524], ["O", 0.7416, 0.0233, 0.5098], ["O", 0.9335, 0.3074, 0.5396], ["O", 0.8251, 0.3459, 0.7089], ["O", 0.385, 0.0594, 0.7946], ["O", 0.4221, 0.1978, 0.5853], ["Si", 0.083, 0.6052, 0.9327], ["In", 0.716, 0.7766, 0.5925], ["O", 0.1337, 0.3717, 0.8608], ["Si", 0.4078, 0.8776, 0.4956], ["O", 0.1212, 0.4015, 0.5605], ["O", 0.469, 0.9349, 0.857], ["In", 0.0723, 0.3767, 0.8011], ["Si", 0.6648, 0.0243, 0.6333], ["O", 0.2309, 0.0756, 0.966], ["O", 0.7938, 0.6328, 0.6024], ["O", 0.0212, 0.868, 0.8392], ["O", 0.4586, 0.7253, 0.8143], ["O", 0.624, 0.6323, 0.4626], ["O", 0.869, 0.369, 0.9811], ["O", 0.9064, 0.9479, 0.7055], ["O", 0.5989, 0.6644, 0.6273], ["In", 0.6747, 0.5155, 0.636], ["O", 0.5367, 0.1519, 0.7521], ["O", 0.2125, 0.2755, 0.7799], ["O", 0.066, 0.0331, 0.7934], ["O", 0.1702, 0.9651, 0.6563], ["Si", 0.8145, 0.9657, 0.7377], ["In", 0.3871, 0.8779, 0.8107], ["Si", 0.1346, 0.6032, 0.5107], ["O", 0.5136, 0.9359, 0.4795], ["O", 0.1544, 0.9241, 0.5512], ["Si", 0.6708, 0.6649, 0.9521], ["O", 0.3768, 0.2948, 0.682], ["O", 0.6407, 0.6541, 0.9068], ["In", 0.5655, 0.5535, 0.7453], ["O", 0.4708, 0.8543, 0.7515], ["O", 0.4127, 0.8373, 0.6748], ["Si", 0.9038, 0.5696, 0.6138], ["In", 0.2674, 0.4082, 0.6651], ["Si", 0.8298, 0.8678, 0.9428], ["Si", 0.4846, 0.1502, 0.7945], ["Si", 0.1078, 0.8487, 0.6508], ["O", 0.0239, 0.1521, 0.9708], ["In", 0.2322, 0.1113, 0.7788], ["In", 0.3624, 0.3766, 0.7694], ["O", 0.7381, 0.9197, 0.6231], ["O", 0.7795, 0.822, 0.4808], ["O", 0.5868, 0.802, 0.557], ["In", 0.7353, 0.2494, 0.8359], ["O", 0.8661, 0.3908, 0.4579], ["Si", 0.1511, 0.7595, 0.7325], ["In", 0.8108, 0.3834, 0.5148], ["O", 0.9439, 0.4959, 0.8145], ["O", 0.1513, 0.2175, 0.9159], ["O", 0.1716, 0.1668, 0.6777], ["Si", 0.629, 0.5357, 0.8861], ["In", 0.6545, 0.1396, 0.9288], ["O", 0.5631, 0.1435, 0.5212], ["O", 0.5744, 0.1062, 0.8269], ["O", 0.974, 0.5376, 0.9181], ["O", 0.1176, 0.4758, 0.6529], ["O", 0.4004, 0.4355, 0.9684], ["O", 0.7004, 0.4934, 0.5289], ["O", 0.5414, 0.3673, 0.5564], ["O", 0.2087, 0.0152, 0.7313], ["Si", 0.4308, 0.9596, 0.6561], ["Si", 0.4978, 0.3417, 0.6859], ["O", 0.3034, 0.8841, 0.468], ["O", 0.9937, 0.8721, 0.6285], ["O", 0.1984, 0.4953, 0.7926], ["Si", 0.1718, 0.5068, 0.7474], ["O", 0.2352, 0.5109, 0.5094], ["O", 0.9386, 0.497, 0.5766], ["O", 0.951, 0.8388, 0.9614], ["O", 0.0656, 0.43, 0.7368], ["O", 0.3707, 0.953, 0.5348], ["O", 0.0934, 0.7926, 0.6925], ["O", 0.9567, 0.3077, 0.8967], ["O", 0.1905, 0.7747, 0.6244], ["O", 0.9982, 0.6421, 0.6333], ["O", 0.563, 0.683, 0.9772], ["In", 0.268, 0.4568, 0.8801], ["Si", 0.0729, 0.2687, 0.8832], ["O", 0.6801, 0.5102, 0.6958], ["O", 0.4407, 0.2694, 0.8052], ["O", 0.1246, 0.6276, 0.7329], ["In", 0.8469, 0.3053, 0.6469], ["O", 0.7238, 0.4638, 0.7662], ["O", 0.0785, 0.6424, 0.9775], ["O", 0.2141, 0.1451, 0.57], ["O", 0.5192, 0.4227, 0.6467], ["O", 0.3116, 0.3357, 0.5462], ["O", 0.1296, 0.6476, 0.555], ["O", 0.162, 0.3116, 0.4909], ["In", 0.4414, 0.6511, 0.6435], ["In", 0.0032, 0.5364, 0.6898], ["O", 0.7507, 0.7701, 0.9568], ["O", 0.5051, 0.3996, 0.7278], ["O", 0.0919, 0.8183, 0.7683], ["O", 0.0842, 0.011, 0.9152], ["O", 0.4631, 0.6636, 0.7078], ["Si", 0.5717, 0.477, 0.5312], ["O", 0.6351, 0.123, 0.9881], ["In", 0.9205, 0.2149, 0.7305], ["O", 0.5626, 0.4527, 0.9145], ["O", 0.8295, 0.8834, 0.7738], ["O", 0.1626, 0.7012, 0.482], ["O", 0.0262, 0.5372, 0.4946], ["Si", 0.1221, 0.1093, 0.9427], ["O", 0.397, 0.7277, 0.5859], ["In", 0.8299, 0.3857, 0.9216], ["Si", 0.2257, 0.0521, 0.6877], ["O", 0.3834, 0.8759, 0.9821], ["O", 0.6465, 0.0167, 0.8914], ["O", 0.7571, 0.4923, 0.8803], ["O", 0.7347, 0.2398, 0.4893], ["O", 0.6189, 0.0985, 0.5978], ["In", 0.2817, 0.8518, 0.5814], ["O", 0.9738, 0.2272, 0.7861], ["Si", 0.9841, 0.1208, 0.8169], ["O", 0.8624, 0.8689, 0.897], ["O", 0.1952, 0.5247, 0.9339], ["O", 0.7369, 0.5518, 0.9628], ["Si", 0.4498, 0.5997, 0.8271], ["O", 0.7201, 0.357, 0.6131], ["In", 0.2242, 0.0525, 0.5186], ["O", 0.5852, 0.2436, 0.6748], ["O", 0.0618, 0.1769, 0.8489], ["Si", 0.9954, 0.3777, 0.5714], ["In", 0.489, 0.0433, 0.5649], ["Si", 0.7767, 0.4644, 0.7233], ["In", 0.0397, 0.8616, 0.9009], ["In", 0.4529, 0.2774, 0.5129], ["O", 0.2823, 0.7729, 0.7325], ["O", 0.2372, 0.2971, 0.6178], ["O", 0.3373, 0.1692, 0.4907], ["O", 0.5183, 0.5875, 0.5481], ["In", 0.1594, 0.6008, 0.6112], ["O", 0.9902, 0.3139, 0.6122], ["O", 0.4054, 0.9523, 0.6099], ["In", 0.9022, 0.0154, 0.6526], ["Si", 0.2961, 0.2434, 0.5819], ["O", 0.8763, 0.0627, 0.8312], ["In", 0.642, 0.1134, 0.7121], ["O", 0.5099, 0.4375, 0.4899], ["O", 0.3502, 0.5787, 0.8563], ["O", 0.7446, 0.1003, 0.6593], ["O", 0.6728, 0.6765, 0.7644], ["O", 0.1335, 0.0919, 0.4698], ["O", 0.7827, 0.9826, 0.9588], ["Si", 0.4882, 0.7159, 0.5512], ["Si", 0.8238, 0.9166, 0.5077], ["O", 0.5582, 0.9966, 0.6608], ["O", 0.946, 0.1852, 0.6728], ["Si", 0.1026, 0.9028, 0.8046], ["O", 0.6855, 0.9425, 0.7252], ["Si", 0.6688, 0.1222, 0.4925], ["Si", 0.4629, 0.3772, 0.9319], ["O", 0.8009, 0.1012, 0.7439], ["O", 0.0942, 0.7041, 0.9019], ["Si", 0.203, 0.3905, 0.5239], ["In", 0.9124, 0.5802, 0.8651], ["O", 0.3111, 0.5555, 0.6349], ["In", 0.9953, 0.9342, 0.5699], ["O", 0.5672, 0.5554, 0.8458], ["O", 0.9466, 0.963, 0.4964], ["O", 0.6306, 0.1077, 0.4483], ["O", 0.7292, 0.2623, 0.9022], ["Si", 0.5849, 0.9899, 0.8518], ["In", 0.8196, 0.6021, 0.7856], ["In", 0.8404, 0.8876, 0.8351], ["O", 0.4425, 0.5259, 0.7872], ["O", 0.3775, 0.3477, 0.8989], ["O", 0.2793, 0.4707, 0.7237], ["O", 0.5198, 0.2654, 0.95], ["O", 0.8449, 0.7042, 0.8326], ["In", 0.6379, 0.8358, 0.7713], ["O", 0.666, 0.908, 0.826], ["O", 0.8737, 0.5581, 0.7271], ["Si", 0.4096, 0.781, 0.7193], ["O", 0.3568, 0.0475, 0.6773], ["In", 0.0944, 0.1853, 0.6263], ["In", 0.5691, 0.2784, 0.6107], ["O", 0.2269, 0.9175, 0.8161], ["O", 0.4238, 0.7548, 0.512], ["O", 0.8675, 0.4857, 0.6491]]}, "structure_after_r2scan": {"lattice_angstrom": [[12.272, 0.0, 0.0], [0.0, 12.272, 0.0], [0.0, 0.0, 34.591]], "sites_fractional": [["Ga", 0.014, 0.0103, 0.452], ["Ga", 0.2221, 0.2147, 0.4551], ["Ga", 0.9862, 0.4832, 0.4482], ["Ga", 0.239, 0.7616, 0.4434], ["Ga", 0.5251, 0.0067, 0.4341], ["Ga", 0.778, 0.2791, 0.4369], ["Ga", 0.5352, 0.5259, 0.444], ["Ga", 0.7176, 0.7319, 0.4445], ["Sb", 0.1266, 0.3687, 0.4027], ["Sb", 0.3686, 0.1223, 0.4003], ["Sb", 0.1109, 0.8768, 0.3995], ["Sb", 0.372, 0.6245, 0.4045], ["Sb", 0.6242, 0.3778, 0.3973], ["Sb", 0.8844, 0.1231, 0.402], ["Sb", 0.6284, 0.8643, 0.3923], ["Sb", 0.8736, 0.6249, 0.4026], ["Ga", 0.0034, 0.2512, 0.356], ["Ga", 0.2455, 0.9972, 0.3561], ["Ga", 0.9932, 0.7461, 0.3558], ["Ga", 0.2496, 0.4979, 0.3579], ["Ga", 0.4947, 0.2467, 0.3559], ["Ga", 0.7547, 0.0019, 0.3555], ["Ga", 0.4912, 0.7419, 0.3549], ["Ga", 0.7536, 0.5036, 0.3557], ["Sb", 0.125, 0.125, 0.3104], ["Sb", 0.375, 0.375, 0.3104], ["Sb", 0.125, 0.625, 0.3104], ["Sb", 0.375, 0.875, 0.3104], ["Sb", 0.625, 0.125, 0.3104], ["Sb", 0.875, 0.375, 0.3104], ["Sb", 0.625, 0.625, 0.3104], ["Sb", 0.875, 0.875, 0.3104], ["Ga", 0.0, 0.0, 0.2661], ["Ga", 0.25, 0.25, 0.2661], ["Ga", 0.0, 0.5, 0.2661], ["Ga", 0.25, 0.75, 0.2661], ["Ga", 0.5, 0.0, 0.2661], ["Ga", 0.75, 0.25, 0.2661], ["Ga", 0.5, 0.5, 0.2661], ["Ga", 0.75, 0.75, 0.2661], ["Sb", 0.125, 0.375, 0.2217], ["Sb", 0.375, 0.125, 0.2217], ["Sb", 0.125, 0.875, 0.2217], ["Sb", 0.375, 0.625, 0.2217], ["Sb", 0.625, 0.375, 0.2217], ["Sb", 0.875, 0.125, 0.2217], ["Sb", 0.625, 0.875, 0.2217], ["Sb", 0.875, 0.625, 0.2217], ["Ga", 0.0, 0.25, 0.1774], ["Ga", 0.25, 0.0, 0.1774], ["Ga", 0.0, 0.75, 0.1774], ["Ga", 0.25, 0.5, 0.1774], ["Ga", 0.5, 0.25, 0.1774], ["Ga", 0.75, 0.0, 0.1774], ["Ga", 0.5, 0.75, 0.1774], ["Ga", 0.75, 0.5, 0.1774], ["Sb", 0.125, 0.125, 0.133], ["Sb", 0.375, 0.375, 0.133], ["Sb", 0.125, 0.625, 0.133], ["Sb", 0.375, 0.875, 0.133], ["Sb", 0.625, 0.125, 0.133], ["Sb", 0.875, 0.375, 0.133], ["Sb", 0.625, 0.625, 0.133], ["Sb", 0.875, 0.875, 0.133], ["Ga", 0.0025, 0.999, 0.0881], ["Ga", 0.2486, 0.253, 0.0852], ["Ga", 0.0104, 0.4969, 0.0864], ["Ga", 0.2456, 0.7493, 0.0875], ["Ga", 0.5007, 0.0021, 0.09], ["Ga", 0.7451, 0.2536, 0.0905], ["Ga", 0.4933, 0.5053, 0.086], ["Ga", 0.7485, 0.7501, 0.0893], ["Sb", 0.1317, 0.3775, 0.0349], ["Sb", 0.3802, 0.1235, 0.0441], ["Sb", 0.1317, 0.881, 0.0425], ["Sb", 0.3625, 0.6257, 0.0401], ["Sb", 0.6269, 0.3781, 0.0444], ["Sb", 0.8712, 0.1289, 0.0488], ["Sb", 0.6204, 0.8742, 0.0468], ["Sb", 0.8805, 0.6285, 0.0469], ["Ga", 0.9748, 0.2582, 0.0008], ["Ga", 0.2887, 0.9765, 0.9978], ["Ga", 0.0042, 0.7507, 0.0017], ["Ga", 0.2731, 0.493, 0.9835], ["Ga", 0.5292, 0.2267, 0.0025], ["Ga", 0.7316, 0.0179, 0.0071], ["Ga", 0.474, 0.7755, 0.0021], ["Ga", 0.7853, 0.4758, 0.0058], ["O", 0.9733, 0.0746, 0.6017], ["O", 0.8407, 0.8666, 0.5522], ["O", 0.7418, 0.022, 0.5096], ["O", 0.9344, 0.307, 0.5392], ["O", 0.8274, 0.3402, 0.7094], ["O", 0.3728, 0.0499, 0.7961], ["O", 0.421, 0.1945, 0.5843], ["Si", 0.0791, 0.5937, 0.9334], ["In", 0.7136, 0.7716, 0.5929], ["O", 0.1393, 0.3723, 0.8609], ["Si", 0.4072, 0.8753, 0.4954], ["O", 0.1213, 0.401, 0.5602], ["O", 0.4733, 0.9315, 0.8583], ["In", 0.075, 0.3777, 0.8015], ["Si", 0.6625, 0.0199, 0.6335], ["O", 0.2249, 0.0735, 0.9659], ["O", 0.7927, 0.6288, 0.6028], ["O", 0.0206, 0.8572, 0.8401], ["O", 0.4773, 0.7223, 0.8137], ["O", 0.6228, 0.6313, 0.4624], ["O", 0.8717, 0.3649, 0.9819], ["O", 0.9005, 0.9434, 0.7053], ["O", 0.5971, 0.6588, 0.6276], ["In", 0.6735, 0.5102, 0.6366], ["O", 0.5133, 0.1357, 0.7475], ["O", 0.2149, 0.2835, 0.7782], ["O", 0.0901, 0.0205, 0.7979], ["O", 0.1656, 0.9669, 0.6553], ["Si", 0.8093, 0.9583, 0.7383], ["In", 0.3903, 0.8711, 0.8129], ["Si", 0.1372, 0.6038, 0.5112], ["O", 0.5152, 0.9329, 0.4806], ["O", 0.1523, 0.9248, 0.5517], ["Si", 0.672, 0.6616, 0.9524], ["O", 0.374, 0.2919, 0.6839], ["O", 0.6436, 0.6492, 0.9069], ["In", 0.5685, 0.5498, 0.7454], ["O", 0.47, 0.8514, 0.7522], ["O", 0.4118, 0.8335, 0.6745], ["Si", 0.9033, 0.567, 0.6145], ["In", 0.2663, 0.4065, 0.6664], ["Si", 0.8299, 0.8651, 0.9431], ["Si", 0.4763, 0.1378, 0.7923], ["Si", 0.1062, 0.8486, 0.6505], ["O", 0.0164, 0.1479, 0.9692], ["In", 0.2311, 0.1203, 0.7768], ["In", 0.3665, 0.3761, 0.7693], ["O", 0.7351, 0.9152, 0.6229], ["O", 0.7809, 0.8228, 0.4794], ["O", 0.5844, 0.7983, 0.5574], ["In", 0.7675, 0.2422, 0.8423], ["O", 0.8655, 0.392, 0.4583], ["Si", 0.1511, 0.7591, 0.7322], ["In", 0.809, 0.3808, 0.5152], ["O", 0.9478, 0.493, 0.816], ["O", 0.1459, 0.2177, 0.9166], ["O", 0.1718, 0.1692, 0.6754], ["Si", 0.6378, 0.5303, 0.8865], ["In", 0.6488, 0.1436, 0.9293], ["O", 0.5634, 0.1411, 0.5213], ["O", 0.5728, 0.0926, 0.8205], ["O", 0.9754, 0.5167, 0.9197], ["O", 0.1163, 0.4731, 0.6536], ["O", 0.4026, 0.4364, 0.967], ["O", 0.6996, 0.4921, 0.5293], ["O", 0.5421, 0.3642, 0.5569], ["O", 0.2059, 0.0212, 0.7301], ["Si", 0.4283, 0.9552, 0.6553], ["Si", 0.4966, 0.3358, 0.6864], ["O", 0.3068, 0.8818, 0.4662], ["O", 0.992, 0.87, 0.6281], ["O", 0.1983, 0.5014, 0.7934], ["Si", 0.1741, 0.5088, 0.7481], ["O", 0.2363, 0.5103, 0.5092], ["O", 0.9393, 0.4955, 0.5771], ["O", 0.9527, 0.8368, 0.9611], ["O", 0.0691, 0.4306, 0.7374], ["O", 0.3676, 0.9506, 0.5342], ["O", 0.0927, 0.7951, 0.6926], ["O", 0.9526, 0.299, 0.8874], ["O", 0.1894, 0.7737, 0.6248], ["O", 0.9975, 0.64, 0.6338], ["O", 0.5634, 0.6804, 0.9769], ["In", 0.2732, 0.4609, 0.8799], ["Si", 0.0771, 0.2667, 0.8811], ["O", 0.6819, 0.5034, 0.6962], ["O", 0.4354, 0.2581, 0.8029], ["O", 0.1255, 0.6274, 0.7316], ["In", 0.8486, 0.3022, 0.6475], ["O", 0.7238, 0.4552, 0.7668], ["O", 0.0768, 0.6404, 0.9767], ["O", 0.2105, 0.1483, 0.5703], ["O", 0.518, 0.4161, 0.6471], ["O", 0.3122, 0.3353, 0.5458], ["O", 0.135, 0.6478, 0.5556], ["O", 0.1624, 0.3108, 0.4909], ["In", 0.4395, 0.651, 0.6443], ["In", 0.003, 0.5335, 0.6912], ["O", 0.7526, 0.7663, 0.9572], ["O", 0.5069, 0.3957, 0.728], ["O", 0.0933, 0.8163, 0.7683], ["O", 0.0825, 0.0087, 0.9133], ["O", 0.4642, 0.6617, 0.7084], ["Si", 0.5708, 0.474, 0.5315], ["O", 0.6318, 0.1199, 0.9883], ["In", 0.9165, 0.2047, 0.731], ["O", 0.5689, 0.4473, 0.9142], ["O", 0.829, 0.8779, 0.7743], ["O", 0.1644, 0.7026, 0.4827], ["O", 0.028, 0.5386, 0.4954], ["Si", 0.117, 0.1064, 0.9421], ["O", 0.3948, 0.7237, 0.5859], ["In", 0.8443, 0.3839, 0.9221], ["Si", 0.2237, 0.0539, 0.6862], ["O", 0.3822, 0.8739, 0.9807], ["O", 0.65, 0.0299, 0.8883], ["O", 0.7658, 0.4896, 0.8806], ["O", 0.7347, 0.2383, 0.4894], ["O", 0.6169, 0.0946, 0.598], ["In", 0.2786, 0.846, 0.5803], ["O", 0.9909, 0.2101, 0.7833], ["Si", 0.0011, 0.1104, 0.8168], ["O", 0.8615, 0.8662, 0.8973], ["O", 0.197, 0.5238, 0.9334], ["O", 0.7387, 0.5495, 0.9632], ["Si", 0.4618, 0.5972, 0.8278], ["O", 0.7199, 0.3518, 0.6137], ["In", 0.2226, 0.0529, 0.5193], ["O", 0.5828, 0.2371, 0.6753], ["O", 0.0795, 0.1751, 0.8465], ["Si", 0.9958, 0.3765, 0.5712], ["In", 0.4885, 0.039, 0.5643], ["Si", 0.778, 0.4579, 0.7242], ["In", 0.0386, 0.856, 0.9019], ["In", 0.4535, 0.2748, 0.513], ["O", 0.2821, 0.7722, 0.7317], ["O", 0.2403, 0.3004, 0.6177], ["O", 0.3365, 0.1673, 0.4912], ["O", 0.516, 0.5844, 0.5479], ["In", 0.1585, 0.5983, 0.6122], ["O", 0.9906, 0.3109, 0.6118], ["O", 0.4036, 0.9474, 0.6091], ["In", 0.8998, 0.0121, 0.6526], ["Si", 0.2966, 0.2445, 0.5819], ["O", 0.892, 0.0551, 0.8308], ["In", 0.6365, 0.1041, 0.7132], ["O", 0.5103, 0.4347, 0.4902], ["O", 0.3609, 0.5818, 0.8569], ["O", 0.7416, 0.0948, 0.6598], ["O", 0.6779, 0.6702, 0.7636], ["O", 0.1336, 0.0908, 0.4699], ["O", 0.7814, 0.9791, 0.9589], ["Si", 0.4858, 0.7123, 0.5512], ["Si", 0.8228, 0.9149, 0.5078], ["O", 0.5556, 0.9913, 0.6605], ["O", 0.9445, 0.1793, 0.6728], ["Si", 0.1113, 0.8863, 0.808], ["O", 0.6805, 0.9342, 0.7268], ["Si", 0.669, 0.1209, 0.4925], ["Si", 0.4657, 0.3763, 0.9311], ["O", 0.7943, 0.0948, 0.7441], ["O", 0.0696, 0.6876, 0.8994], ["Si", 0.2036, 0.3901, 0.5237], ["In", 0.923, 0.5831, 0.8668], ["O", 0.31, 0.5543, 0.636], ["In", 0.9918, 0.9322, 0.5694], ["O", 0.5776, 0.5489, 0.8454], ["O", 0.9471, 0.9615, 0.4979], ["O", 0.6298, 0.1062, 0.4485], ["O", 0.7393, 0.2602, 0.9053], ["Si", 0.5874, 0.9888, 0.8506], ["In", 0.8177, 0.5912, 0.7883], ["In", 0.8435, 0.8817, 0.8354], ["O", 0.4474, 0.5229, 0.7879], ["O", 0.3816, 0.3486, 0.8972], ["O", 0.2819, 0.4731, 0.7243], ["O", 0.5179, 0.2624, 0.9497], ["O", 0.845, 0.6985, 0.8335], ["In", 0.6346, 0.8258, 0.7743], ["O", 0.6697, 0.902, 0.8275], ["O", 0.8736, 0.5521, 0.7283], ["Si", 0.4101, 0.779, 0.7197], ["O", 0.354, 0.0442, 0.6757], ["In", 0.0946, 0.1813, 0.624], ["In", 0.5689, 0.2734, 0.6111], ["O", 0.2302, 0.8689, 0.8239], ["O", 0.4217, 0.7523, 0.512], ["O", 0.8675, 0.482, 0.6493]]}, "definitions": "The barrier for holes is the channel's valence edge less the insulator's, and that for electrons is the insulator's conduction edge less the channel's. By our own rule, the glass's valence edge passes over one filled level for every 20 anions, which in oxides usually puts it 0.2 to 0.7 eV under the highest, and with nitrogen can put it further. Its conduction edge passes over up to as many empty levels that are spread over fewer than ten atoms.", "notes_on_the_results": {"why_null": "Most of this design's stacks have no gap, so charge can cross their interfaces and pin the line-up. The mean barriers are left null, as are those of each stack with no gap."}, "run_times": ["r²SCAN and HSE06 on the channel's crystal in our DFT code (8 atoms): 64 s on 16 vCPUs (AMD EPYC).", "melt, quench and vibrations of the glass with PET-MAD, 6 runs (121 atoms): 1,505 to 3,036 s each on 4 vCPUs (AMD EPYC, Intel Xeon).", "r²SCAN relaxation of the glass in our DFT code, 6 runs (121 atoms): 483 to 802 s each on 16 vCPUs (AMD EPYC, Intel Xeon).", "levels of the glass in our DFT code, once with HSE06 and twice with dielectric-dependent PBE0, 6 runs (121 atoms): 249 to 633 s each on 16 vCPUs (AMD EPYC, Intel Xeon).", "melt and quench of the insulator on the channel with PET-MAD, 10 runs (276 atoms): 669 to 1,914 s each on 16 vCPUs (AMD EPYC, Intel Xeon).", "r²SCAN relaxation of the stack in our DFT code, 10 runs (276 atoms): 491 to 1,558 s each on 16 vCPUs (AMD EPYC, Intel Xeon)."]}